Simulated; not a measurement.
{"subject": "A step of wet etching: the Si–P bond of SiH₂(OH)–PH₂, attacked in water by HF with H₃O⁺, with 3 further water molecules", "context": "The cluster is a free molecule that stands for one site of phosphorus-doped silicon, with no lattice to hold it. The etchant is met in acidified HF. Clusters and etchants are crossed systematically, so this needn't be a workable etch, and one step's rate isn't a film's etch rate.", "cluster_smiles": "O[SiH2:1][PH2:2]", "etchant_smiles": "[FH:3].[OH3+]", "numbered_atoms": "1 is the centre, 2 leaves it, and 3 or an atom like it attacks. Protons on N, O, S and halogens are free to move, so the names are of the starting forms.", "total_charge": 1, "method": {"search": "A learned potential (OrbMol-v2), with a correction for the solvent that we fitted to DFT, searched at random for the complexes, intermediates and saddles, with protons passing directly or by way of the other molecules. It kept only paths on which the named etchant breaks the named bond, though a water may bind the centre too, and which leave the cluster's other bonds whole. So an attack by another of the molecules, on another bond or on a capping group may be faster. Most of that search ran on a quicker network that we taught to copy the potential, which then refined the lowest. All structures are closed shells, so no path by way of radicals, or of the solid's own electrons and holes, was searched.", "structures_and_vibrations": "B3LYP-D4 in PySCF, in a C-PCM continuum of water with SMD's radii (but at least 2 Å for metals), then converged the lowest candidates, followed each saddle downhill to both its ends by relaxations in short steps, and gave the vibrations, by differences of its forces. Its basis is def2-SVP on H to F, and def2-TZVP on heavier atoms without the main groups' f functions, with diffuse functions on N, chalcogens and halogens. Every structure, vibration and energy here is from DFT or beyond. ", "energies": "Final energies are single points by PySCF, in the def2-TZVPD basis with density fitting, in SMD's continuum of water at 25 °C, with SMD18's radii for Br and I and at least 2 Å for each metal. Elements past Kr have def2's scalar-relativistic core potentials, and there is no other relativity, no spin–orbit coupling and no counterpoise correction. The second continuum is C-PCM, with 1.2 times the van der Waals radii (1.32 Å for H, and at least 2.4 Å for metals) and no surface tensions. The values in a vacuum are on the same structures. There most ions with two or more negative charges don't bind their last electrons, which only the basis holds in. CCSD(T) is a composite estimate of its basis limit in a vacuum, with ωB97M-V's solvation energy added: Hartree–Fock in quadruple zeta, MP2's correlation extrapolated from triple and quadruple zeta (both by PySCF), and Psi4's DLPNO-CCSD(T) less its local MP2 in triple zeta, with its normal cut-offs, but for a tight one on pairs and looser ones on triples. The bases are jun-cc-pV(n+d)Z for H, B to F and Al to Cl, cc-pwCVnZ for the d block, and aug-cc-pwCVnZ less its highest diffuse shell for the heavier p block, with core potentials from Cu on. The d block's outer cores and the heavier p block's d shells are correlated, and other cores are frozen. On 14 small reactions of ours, the local approximation was 0.014 eV (0.6% of their mean size) from canonical CCSD(T) on average, and at most 0.04 eV (3%), and bound every complex a little too weakly.", "charges_and_bond_orders": "Charges, Wiberg's bond orders (both in intrinsic atomic orbitals) and frontier levels are ωB97M-V's in SMD. Atoms are numbered by their lines in that point's own structure, and angles are in degrees.", "free_energies": "A free energy adds to each method's energy the zero-point and thermal terms of a rigid rotor and harmonic oscillator, with Grimme's free-rotor entropy for soft modes, at 1 mol/L. Each state is the lowest arrangement that was found for it, with no symmetry number or entropy of conformers, so values are for one bond. Changes of conformer and of hydrogen bonds, the moves of protons away from an intermediate's centre or within the reactants' and products' complexes, and a metal's uptake of water are all taken to be fast.", "barriers_and_rates": "The barrier is the largest rise in free energy along the path, from the separate reactants, their complex, or any intermediate that is reached before that rise's top. B3LYP-D4, with estimated thermal terms, judges which minima off the path are so reached. But where such a minimum seemed deep enough to raise the barrier, and its way in lay within about 30 kJ/mol of that top, ωB97M-V at 25 °C settles it for all methods. Every method's barrier is along the path that is lowest by ωB97M-V, which needn't be its own lowest. Rates are Eyring's, with no tunnelling or recrossing. The continuum is that of pure water at 25 °C at every temperature, which is a rough stand-in for a hot or concentrated bath, and its own entropy is counted in the energy. Bringing molecules together costs a gas's entropy here, so a barrier from the separate reactants probably grows too fast with temperature, by roughly 15 kJ/mol in 100 K, and these rates give no reliable activation energy."}, "known_errors": "These calculations missed their check against measurements, in every method. On 31 measured rates of molecules in water, ωB97M-V's barriers are 13 kJ/mol (17%) off on average, which is over a hundredfold in rate. It orders 49 of 53 clearly different pairs of molecules' rates rightly, but its differences are about as far off as the measured ones are large. Against 19 etch rates of Si, Ge and their compounds, each taken as one site's barrier, it's 27 kJ/mol (30%) off, and orders only 16 of 21 clear pairs rightly, so it doesn't predict selectivities. Its 22 activation energies are 30 kJ/mol (51%) too low on average. No molecule tested an oxidation, fluoride's attack on Si, or any bond of Si or Ge but Si–O, and nothing tested HfO₂, ZrO₂, a low-k film or any III–V compound but AlN. In our own tests, three new searches in place of the one, with an earlier and less thorough way of following them up, moved 102 barriers by 4 kJ/mol (6%) on average, 13 of them by over 10, and by at most 26. Converging and vibrating the structures again in a triple-zeta basis on every atom moved 21 smaller cases' barriers by 1.2 kJ/mol (1.4%) on average, and by at most 4. The forces leave out the grid's response. Adding it, on a finer grid, moved 34 structures' free energies by 0.3 kJ/mol on average (0.4% of a typical barrier), and by at most 3.", "separate_reactants": {"about": "The zero of every level is the cluster alone at 1 mol/L, and the etchant together with its waters at 1 mol/L, each in the continuum. That leaves out the coming together of HF and H₃O⁺ from a dilute bath, whose free energy is +21 kJ/mol by ωB97M-V at 1 mol/L, from three waters round each.", "cluster": {"centre": "Si2", "centre's_charge": 1.01, "centre's_neighbours": [{"atoms": "Si2–P3", "group": "PH₂, which leaves", "length_ang": 2.26, "bond_order": 0.98, "charge": -0.17}, {"atoms": "Si2–O1", "group": "OH", "length_ang": 1.663, "bond_order": 0.74, "charge": -0.91, "hydrogen_bonds_accepted": 0, "angle_from_the_leaving_atom": 115}, {"atoms": "Si2–H5", "group": "H", "length_ang": 1.486, "bond_order": 0.89, "charge": -0.18, "angle_from_the_leaving_atom": 107}, {"atoms": "Si2–H6", "group": "H", "length_ang": 1.48, "bond_order": 0.92, "charge": -0.16, "angle_from_the_leaving_atom": 109}], "highest_filled_eV": -9.436, "lowest_empty_eV": 1.012}, "etchant_with_its_waters": {"molecules": "HF + H₃O⁺ + 3 H₂O", "highest_filled_eV": -12.274, "imaginary_modes_counted_as_real_per_cm": ["30i"]}}, "mechanism": "associative: the centre takes a new group, and the bond breaks afterwards", "lowest_path_found": [{"point": "the reactants' complex", "molecules": "SiH₅PO + HF + H₃O⁺ + 3 H₂O", "free_energy_at_25_C_kJ_per_mol": {"ωB97M-V": 26.7, "PBE0-D3(BJ)": 20.8, "r²SCAN-D4": 25.5, "LC-ωPBE-D3(BJ)": 24.8, "CCSD(T)": 25.9, "ωB97M-V in C-PCM": 28.5}, "energy_without_thermal_terms_by_ωB97M-V_kJ_per_mol": -30.8, "centre": "Si2", "centre's_charge": 1.0, "centre's_neighbours": [{"atoms": "Si2–P3", "group": "PH₂, which leaves", "length_ang": 2.265, "bond_order": 0.96, "charge": -0.17}, {"atoms": "Si2–O1", "group": "OH", "length_ang": 1.673, "bond_order": 0.72, "charge": -0.87, "hydrogen_bonds_accepted": 1, "angle_from_the_leaving_atom": 109}, {"atoms": "Si2–H10", "group": "H", "length_ang": 1.482, "bond_order": 0.92, "charge": -0.16, "angle_from_the_leaving_atom": 108}, {"atoms": "Si2–H11", "group": "H", "length_ang": 1.479, "bond_order": 0.92, "charge": -0.16, "angle_from_the_leaving_atom": 114}]}, {"point": "saddle 1", "what": "Between the two ends of its descents, Si2–F4 forms, H14 moves from F4 to O8 and H16 moves from O5 to O1.", "unstable_mode_per_cm": "191i", "that_mode_mostly_changes": ["F4–H14", "Si2–F4", "O8–H14"], "free_energy_at_25_C_kJ_per_mol": {"ωB97M-V": 52.4, "PBE0-D3(BJ)": 51.0, "r²SCAN-D4": 50.5, "LC-ωPBE-D3(BJ)": 50.8, "CCSD(T)": 60.1, "ωB97M-V in C-PCM": 56.0}, "energy_without_thermal_terms_by_ωB97M-V_kJ_per_mol": -8.0, "centre": "Si2", "centre's_charge": 1.0, "centre's_neighbours": [{"atoms": "Si2–P3", "group": "PH₂, which leaves", "length_ang": 2.272, "bond_order": 0.94, "charge": -0.17}, {"atoms": "Si2–O1", "group": "OH", "length_ang": 1.756, "bond_order": 0.57, "charge": -0.85, "hydrogen_bonds_accepted": 1, "angle_from_the_leaving_atom": 99}, {"atoms": "Si2–F4", "group": "F", "length_ang": 2.135, "bond_order": 0.22, "charge": -0.6, "hydrogen_bonds_accepted": 1, "angle_from_the_leaving_atom": 83}, {"atoms": "Si2–H10", "group": "H", "length_ang": 1.473, "bond_order": 0.91, "charge": -0.18, "angle_from_the_leaving_atom": 116}, {"atoms": "Si2–H11", "group": "H", "length_ang": 1.476, "bond_order": 0.9, "charge": -0.17, "angle_from_the_leaving_atom": 119}], "other_changing_bonds": [{"atoms": "O1–H16", "length_ang": 1.437, "bond_order": 0.24}, {"atoms": "F4–H14", "length_ang": 1.222, "bond_order": 0.34}, {"atoms": "O5–H16", "length_ang": 1.061, "bond_order": 0.59}, {"atoms": "O8–H14", "length_ang": 1.137, "bond_order": 0.49}]}, {"point": "intermediate 1", "what": "an adduct", "molecules": "SiH₆POF + H₃O⁺ + 3 H₂O", "free_energy_at_25_C_kJ_per_mol": {"ωB97M-V": 11.5, "PBE0-D3(BJ)": 17.5, "r²SCAN-D4": 21.0, "LC-ωPBE-D3(BJ)": 16.4, "CCSD(T)": 11.9, "ωB97M-V in C-PCM": 14.5}, "energy_without_thermal_terms_by_ωB97M-V_kJ_per_mol": -54.1, "centre": "Si2", "centre's_charge": 1.06, "centre's_neighbours": [{"atoms": "Si2–P3", "group": "PH₂, which leaves", "length_ang": 2.274, "bond_order": 0.94, "charge": -0.16}, {"atoms": "Si2–O1", "group": "OH₂", "length_ang": 2.236, "bond_order": 0.24, "charge": -0.74, "hydrogen_bonds_accepted": 0, "angle_from_the_leaving_atom": 85}, {"atoms": "Si2–F4", "group": "F", "length_ang": 1.684, "bond_order": 0.51, "charge": -0.65, "hydrogen_bonds_accepted": 0, "angle_from_the_leaving_atom": 99}, {"atoms": "Si2–H10", "group": "H", "length_ang": 1.475, "bond_order": 0.9, "charge": -0.18, "angle_from_the_leaving_atom": 118}, {"atoms": "Si2–H11", "group": "H", "length_ang": 1.475, "bond_order": 0.9, "charge": -0.18, "angle_from_the_leaving_atom": 117}]}, {"point": "saddle 2", "what": "Between the two ends of its descents, H19 moves from O6 to P3.", "unstable_mode_per_cm": "1061i", "that_mode_mostly_changes": ["O6–H19", "P3–H19"], "free_energy_at_25_C_kJ_per_mol": {"ωB97M-V": 46.2, "PBE0-D3(BJ)": 42.9, "r²SCAN-D4": 42.1, "LC-ωPBE-D3(BJ)": 40.4, "CCSD(T)": 45.5, "ωB97M-V in C-PCM": 38.0}, "energy_without_thermal_terms_by_ωB97M-V_kJ_per_mol": -10.5, "centre": "Si2", "centre's_charge": 1.1, "centre's_neighbours": [{"atoms": "Si2–P3", "group": "PH₃, which leaves", "length_ang": 2.296, "bond_order": 0.85, "charge": 0.1}, {"atoms": "Si2–O1", "group": "OH₂", "length_ang": 2.025, "bond_order": 0.34, "charge": -0.73, "hydrogen_bonds_accepted": 0, "angle_from_the_leaving_atom": 86}, {"atoms": "Si2–F4", "group": "F", "length_ang": 1.695, "bond_order": 0.49, "charge": -0.65, "hydrogen_bonds_accepted": 0, "angle_from_the_leaving_atom": 95}, {"atoms": "Si2–H10", "group": "H", "length_ang": 1.473, "bond_order": 0.91, "charge": -0.17, "angle_from_the_leaving_atom": 116}, {"atoms": "Si2–H11", "group": "H", "length_ang": 1.473, "bond_order": 0.91, "charge": -0.17, "angle_from_the_leaving_atom": 116}], "other_changing_bonds": [{"atoms": "P3–H19", "length_ang": 1.637, "bond_order": 0.61}, {"atoms": "O6–H19", "length_ang": 1.315, "bond_order": 0.33}]}, {"point": "intermediate 2", "what": "an adduct", "molecules": "SiH₇POF⁺ + 4 H₂O", "free_energy_at_25_C_kJ_per_mol": {"ωB97M-V": 8.7, "PBE0-D3(BJ)": 15.7, "r²SCAN-D4": 15.3, "LC-ωPBE-D3(BJ)": 2.8, "CCSD(T)": 5.5, "ωB97M-V in C-PCM": -0.5}, "energy_without_thermal_terms_by_ωB97M-V_kJ_per_mol": -48.5, "centre": "Si2", "centre's_charge": 1.15, "centre's_neighbours": [{"atoms": "Si2–P3", "group": "PH₃, which leaves", "length_ang": 2.344, "bond_order": 0.75, "charge": 0.37}, {"atoms": "Si2–O1", "group": "OH₂", "length_ang": 1.882, "bond_order": 0.43, "charge": -0.74, "hydrogen_bonds_accepted": 0, "angle_from_the_leaving_atom": 89}, {"atoms": "Si2–F4", "group": "F", "length_ang": 1.706, "bond_order": 0.47, "charge": -0.65, "hydrogen_bonds_accepted": 0, "angle_from_the_leaving_atom": 86}, {"atoms": "Si2–H10", "group": "H", "length_ang": 1.472, "bond_order": 0.91, "charge": -0.17, "angle_from_the_leaving_atom": 116}, {"atoms": "Si2–H11", "group": "H", "length_ang": 1.472, "bond_order": 0.91, "charge": -0.17, "angle_from_the_leaving_atom": 115}], "imaginary_modes_counted_as_real_per_cm": ["25i"]}, {"point": "held point 1", "what": "No lower saddle was found for this part, in which Si2–O6 forms. In its place this is the structure relaxed with Si2–O6 held apart, from which DFT falls to the bonded side when it's let go.", "force_left_on_that_bond_eV_per_ang": 0.04, "free_energy_at_25_C_kJ_per_mol": {"ωB97M-V": -1.2, "PBE0-D3(BJ)": 14.6, "r²SCAN-D4": 11.7, "LC-ωPBE-D3(BJ)": 2.6, "CCSD(T)": -4.8, "ωB97M-V in C-PCM": -6.3}, "energy_without_thermal_terms_by_ωB97M-V_kJ_per_mol": -47.0, "note": "By ωB97M-V, with the thermal terms, it lies under a neighbouring minimum, and so is no barrier from that side.", "centre": "Si2", "centre's_charge": 1.27, "centre's_neighbours": [{"atoms": "Si2–P3", "group": "PH₃, which leaves", "length_ang": 2.617, "bond_order": 0.46, "charge": 0.24}, {"atoms": "Si2–O1", "group": "OH₂", "length_ang": 1.819, "bond_order": 0.47, "charge": -0.7, "hydrogen_bonds_accepted": 0, "angle_from_the_leaving_atom": 177}, {"atoms": "Si2–F4", "group": "F", "length_ang": 1.626, "bond_order": 0.6, "charge": -0.59, "hydrogen_bonds_accepted": 0, "angle_from_the_leaving_atom": 87}, {"atoms": "Si2–O6", "group": "OH₂", "length_ang": 3.369, "bond_order": 0, "charge": -0.84, "hydrogen_bonds_accepted": 0, "angle_from_the_leaving_atom": 80}, {"atoms": "Si2–H10", "group": "H", "length_ang": 1.459, "bond_order": 0.89, "charge": -0.17, "angle_from_the_leaving_atom": 85}, {"atoms": "Si2–H11", "group": "H", "length_ang": 1.463, "bond_order": 0.89, "charge": -0.16, "angle_from_the_leaving_atom": 86}]}, {"point": "intermediate 3", "what": "an adduct", "molecules": "SiH₉PO₂F⁺ + 3 H₂O", "free_energy_at_25_C_kJ_per_mol": {"ωB97M-V": -10.8, "PBE0-D3(BJ)": 4.4, "r²SCAN-D4": -1.1, "LC-ωPBE-D3(BJ)": -7.7, "CCSD(T)": -7.5, "ωB97M-V in C-PCM": -20.1}, "energy_without_thermal_terms_by_ωB97M-V_kJ_per_mol": -70.4, "centre": "Si2", "centre's_charge": 1.25, "centre's_neighbours": [{"atoms": "Si2–P3", "group": "PH₃, which leaves", "length_ang": 2.639, "bond_order": 0.43, "charge": 0.23}, {"atoms": "Si2–O1", "group": "OH₂", "length_ang": 1.86, "bond_order": 0.43, "charge": -0.69, "hydrogen_bonds_accepted": 0, "angle_from_the_leaving_atom": 178}, {"atoms": "Si2–F4", "group": "F", "length_ang": 1.686, "bond_order": 0.5, "charge": -0.65, "hydrogen_bonds_accepted": 0, "angle_from_the_leaving_atom": 88}, {"atoms": "Si2–O6", "group": "OH₂", "length_ang": 1.959, "bond_order": 0.38, "charge": -0.71, "hydrogen_bonds_accepted": 0, "angle_from_the_leaving_atom": 87}, {"atoms": "Si2–H10", "group": "H", "length_ang": 1.473, "bond_order": 0.82, "charge": -0.22, "angle_from_the_leaving_atom": 86}, {"atoms": "Si2–H11", "group": "H", "length_ang": 1.476, "bond_order": 0.83, "charge": -0.22, "angle_from_the_leaving_atom": 87}]}, {"point": "saddle 3", "what": "Between the two ends of its descents, Si2–P3 breaks, Si2–O6 breaks and H9 moves from O1 to O8.", "unstable_mode_per_cm": "91i", "that_mode_mostly_changes": ["Si2–O6"], "free_energy_at_25_C_kJ_per_mol": {"ωB97M-V": -10.0, "PBE0-D3(BJ)": 6.6, "r²SCAN-D4": -1.2, "LC-ωPBE-D3(BJ)": -4.5, "CCSD(T)": -10.3, "ωB97M-V in C-PCM": -23.4}, "energy_without_thermal_terms_by_ωB97M-V_kJ_per_mol": -61.0, "centre": "Si2", "centre's_charge": 1.23, "centre's_neighbours": [{"atoms": "Si2–P3", "group": "PH₃, which leaves", "length_ang": 2.568, "bond_order": 0.49, "charge": 0.26}, {"atoms": "Si2–O1", "group": "OH₂", "length_ang": 1.779, "bond_order": 0.51, "charge": -0.72, "hydrogen_bonds_accepted": 0, "angle_from_the_leaving_atom": 171}, {"atoms": "Si2–F4", "group": "F", "length_ang": 1.647, "bond_order": 0.56, "charge": -0.61, "hydrogen_bonds_accepted": 0, "angle_from_the_leaving_atom": 85}, {"atoms": "Si2–O6", "group": "OH₂", "length_ang": 2.501, "bond_order": 0.14, "charge": -0.76, "hydrogen_bonds_accepted": 0, "angle_from_the_leaving_atom": 83}, {"atoms": "Si2–H10", "group": "H", "length_ang": 1.472, "bond_order": 0.86, "charge": -0.19, "angle_from_the_leaving_atom": 84}, {"atoms": "Si2–H11", "group": "H", "length_ang": 1.479, "bond_order": 0.86, "charge": -0.21, "angle_from_the_leaving_atom": 89}], "other_changing_bonds": [{"atoms": "O1–H9", "length_ang": 1.036, "bond_order": 0.62}, {"atoms": "O8–H9", "length_ang": 1.501, "bond_order": 0.2}], "other_imaginary_modes_counted_as_real_per_cm": ["16i"]}, {"point": "the products' complex", "molecules": "SiH₃OF + H₃P + H₃O⁺ + 3 H₂O", "free_energy_at_25_C_kJ_per_mol": {"ωB97M-V": -73.5, "PBE0-D3(BJ)": -57.5, "r²SCAN-D4": -64.4, "LC-ωPBE-D3(BJ)": -62.3, "CCSD(T)": -76.8, "ωB97M-V in C-PCM": -77.4}, "energy_without_thermal_terms_by_ωB97M-V_kJ_per_mol": -124.9, "centre": "Si2", "centre's_charge": 1.46, "centre's_neighbours": [{"atoms": "Si2–P3", "group": "PH₃, which leaves", "length_ang": 4.312, "bond_order": 0, "charge": 0.06}, {"atoms": "Si2–O1", "group": "OH", "length_ang": 1.636, "bond_order": 0.78, "charge": -0.88, "hydrogen_bonds_accepted": 1}, {"atoms": "Si2–F4", "group": "F", "length_ang": 1.624, "bond_order": 0.61, "charge": -0.59, "hydrogen_bonds_accepted": 0}, {"atoms": "Si2–H10", "group": "H", "length_ang": 1.471, "bond_order": 0.9, "charge": -0.18}, {"atoms": "Si2–H11", "group": "H", "length_ang": 1.474, "bond_order": 0.89, "charge": -0.19}], "imaginary_modes_counted_as_real_per_cm": ["21i"]}], "barrier": {"at_25_C_kJ_per_mol": {"ωB97M-V": 52.4, "PBE0-D3(BJ)": 51.0, "r²SCAN-D4": 50.5, "LC-ωPBE-D3(BJ)": 50.8, "CCSD(T)": 60.1, "ωB97M-V in C-PCM": 56.0}, "range_over_the_methods_kJ_per_mol": 9.6, "that_range_as_percent_of_ωB97M-V's_barrier": 18, "by_ωB97M-V_it_runs": "from the separate reactants to saddle 1", "its_parts_by_ωB97M-V_kJ_per_mol": {"energy_in_a_vacuum": -31.0, "the_continuum": 23.0, "zero_point_energy": 9.0, "thermal_enthalpy": -0.9, "minus_T_times_entropy": 52.3}, "the_same_rise_by_the_structures'_B3LYP-D4_kJ_per_mol": 54.2}, "rates": [{"celsius": 25, "barrier_by_ωB97M-V_kJ_per_mol": 52.4, "log10_of_the_rate_per_second_with_1_mol_per_L_of_etchant_with_its_parts_together": {"ωB97M-V": 3.6, "PBE0-D3(BJ)": 3.9, "r²SCAN-D4": 3.9, "LC-ωPBE-D3(BJ)": 3.9, "CCSD(T)": 2.3, "ωB97M-V in C-PCM": 3.0}}, {"celsius": 80, "barrier_by_ωB97M-V_kJ_per_mol": 62.5, "log10_of_the_rate_per_second_with_1_mol_per_L_of_etchant_with_its_parts_together": {"ωB97M-V": 3.6, "PBE0-D3(BJ)": 3.8, "r²SCAN-D4": 3.9, "LC-ωPBE-D3(BJ)": 3.9, "CCSD(T)": 2.5, "ωB97M-V in C-PCM": 3.1}}], "another_path": {"mechanism": "direct: no adduct of the new group was found to lie on the path", "points": ["the reactants' complex", {"point": "saddle 4", "what": "Between the two ends of its descents, H20 moves from O7 to P3.", "unstable_mode_per_cm": "926i", "that_mode_mostly_changes": ["O7–H20", "P3–H20"], "free_energy_at_25_C_kJ_per_mol": {"ωB97M-V": 78.5, "PBE0-D3(BJ)": 64.2, "r²SCAN-D4": 59.8, "LC-ωPBE-D3(BJ)": 68.1, "CCSD(T)": 78.6, "ωB97M-V in C-PCM": 76.3}, "energy_without_thermal_terms_by_ωB97M-V_kJ_per_mol": 21.7, "centre": "Si2", "centre's_charge": 1.06, "centre's_neighbours": [{"atoms": "Si2–P3", "group": "PH₃, which leaves", "length_ang": 2.286, "bond_order": 0.86, "charge": 0.14}, {"atoms": "Si2–O1", "group": "OH", "length_ang": 1.64, "bond_order": 0.79, "charge": -0.9, "hydrogen_bonds_accepted": 1, "angle_from_the_leaving_atom": 106}, {"atoms": "Si2–H10", "group": "H", "length_ang": 1.479, "bond_order": 0.91, "charge": -0.15, "angle_from_the_leaving_atom": 105}, {"atoms": "Si2–H11", "group": "H", "length_ang": 1.474, "bond_order": 0.93, "charge": -0.14, "angle_from_the_leaving_atom": 110}], "other_changing_bonds": [{"atoms": "P3–H20", "length_ang": 1.597, "bond_order": 0.66}, {"atoms": "O7–H20", "length_ang": 1.373, "bond_order": 0.28}]}, {"point": "intermediate 4", "what": "an intermediate with the bond whole", "molecules": "SiH₆PO⁺ + HF + 4 H₂O", "free_energy_at_25_C_kJ_per_mol": {"ωB97M-V": 37.5, "PBE0-D3(BJ)": 45.8, "r²SCAN-D4": 42.1, "LC-ωPBE-D3(BJ)": 32.4, "CCSD(T)": 35.1, "ωB97M-V in C-PCM": 26.4}, "energy_without_thermal_terms_by_ωB97M-V_kJ_per_mol": -17.4, "centre": "Si2", "centre's_charge": 1.08, "centre's_neighbours": [{"atoms": "Si2–P3", "group": "PH₃, which leaves", "length_ang": 2.312, "bond_order": 0.79, "charge": 0.41}, {"atoms": "Si2–O1", "group": "OH", "length_ang": 1.633, "bond_order": 0.81, "charge": -0.92, "hydrogen_bonds_accepted": 0, "angle_from_the_leaving_atom": 107}, {"atoms": "Si2–H10", "group": "H", "length_ang": 1.47, "bond_order": 0.91, "charge": -0.15, "angle_from_the_leaving_atom": 107}, {"atoms": "Si2–H11", "group": "H", "length_ang": 1.469, "bond_order": 0.92, "charge": -0.13, "angle_from_the_leaving_atom": 105}]}, {"point": "held point 2", "what": "No lower saddle was found for this part, in which Si2–F4 forms, Si2–P3 breaks and H18 moves from F4 to O6. In its place this is the structure relaxed with Si2–F4 held apart, from which DFT falls to the bonded side when it's let go.", "force_left_on_that_bond_eV_per_ang": 0.07, "free_energy_at_25_C_kJ_per_mol": {"ωB97M-V": 50.6, "PBE0-D3(BJ)": 52.7, "r²SCAN-D4": 52.6, "LC-ωPBE-D3(BJ)": 43.8, "CCSD(T)": 43.4, "ωB97M-V in C-PCM": 37.7}, "energy_without_thermal_terms_by_ωB97M-V_kJ_per_mol": -0.4, "centre": "Si2", "centre's_charge": 1.1, "centre's_neighbours": [{"atoms": "Si2–P3", "group": "PH₃, which leaves", "length_ang": 2.326, "bond_order": 0.77, "charge": 0.38}, {"atoms": "Si2–O1", "group": "OH", "length_ang": 1.621, "bond_order": 0.83, "charge": -0.9, "hydrogen_bonds_accepted": 1, "angle_from_the_leaving_atom": 106}, {"atoms": "Si2–F4", "group": "FH", "length_ang": 3.278, "bond_order": 0, "charge": -0.6, "hydrogen_bonds_accepted": 0, "angle_from_the_leaving_atom": 170}, {"atoms": "Si2–H10", "group": "H", "length_ang": 1.473, "bond_order": 0.91, "charge": -0.14, "angle_from_the_leaving_atom": 103}, {"atoms": "Si2–H11", "group": "H", "length_ang": 1.471, "bond_order": 0.93, "charge": -0.13, "angle_from_the_leaving_atom": 103}]}, "the products' complex"], "barrier_at_25_C_kJ_per_mol": {"ωB97M-V": 78.5, "PBE0-D3(BJ)": 64.2, "r²SCAN-D4": 59.8, "LC-ωPBE-D3(BJ)": 68.1, "CCSD(T)": 78.6, "ωB97M-V in C-PCM": 76.3}}, "net_reaction": {"about": "That bond's reaction with the neutral reagent, between separate molecules in the continuum with no explicit water, each at 1 mol/L but for water, which is pure. Against eight measured equilibria, ωB97M-V's net reactions are 28 kJ/mol (109%) too favourable for the four in which HF replaces a borate's OH, and 6 (47%) off on average for the rest. Against the NBS tables (Wagman et al., J. Phys. Chem. Ref. Data 11, Suppl. 2, 1982), ωB97M-V in SMD hydrates a lone HF 14 kJ/mol (43%) too weakly, and a water 4 kJ/mol (16%) too strongly, which by itself makes the side with HF too high.", "smiles": "F + O[SiH2]P >> O[SiH2]F + P", "free_energy_at_25_C_kJ_per_mol": {"ωB97M-V": -122.3, "PBE0-D3(BJ)": -104.7, "r²SCAN-D4": -118.5, "LC-ωPBE-D3(BJ)": -111.8, "CCSD(T)": -119.6, "ωB97M-V in C-PCM": -125.1}, "energy_without_thermal_terms_by_ωB97M-V_kJ_per_mol": -116.3}, "other_saddles_or_held_points": {"about": "These are the structures' own B3LYP-D4 energies, with no thermal terms, above the reactants' complex. None is on the paths above.", "list": [{"between": ["intermediate 2", "an adduct"], "is_a_saddle": true, "energy_kJ_per_mol": 5.0, "changing_bonds_ang": ["O–H 1.31", "O–H 1.13"]}, {"between": ["the products' complex", "intermediate 2"], "is_a_saddle": true, "energy_kJ_per_mol": 6.7, "changing_bonds_ang": ["Si–P 2.33", "Si–O 3.01"]}, {"between": ["the products' complex", "an adduct"], "is_a_saddle": true, "energy_kJ_per_mol": 8.8, "changing_bonds_ang": ["Si–P 2.50"]}, {"between": ["intermediate 4", "an adduct"], "is_a_saddle": true, "energy_kJ_per_mol": 22.1, "changing_bonds_ang": ["Si–F 2.21", "F–H 1.29", "O–H 1.05", "O–H 1.09", "O–H 1.48"]}, {"between": ["intermediate 4", "an adduct"], "is_a_saddle": true, "energy_kJ_per_mol": 34.3, "changing_bonds_ang": ["Si–O 3.50"]}]}, "starts_in_the_search": 8735, "series": ["SiH₂(OH) bound to a dopant, in which what changes is the group that leaves", "SiH₂(OH)–PH₂ with each etchant"], "structures_ang": {"the separate cluster": ["O -0.618 0.122 1.534", "Si -0.725 0.323 -0.113", "P 1.170 -0.097 -1.269", "H -0.340 -0.743 1.875", "H -1.784 -0.552 -0.681", "H -1.094 1.745 -0.291", "H 2.025 0.583 -0.359", "H 1.367 -1.383 -0.695"], "the reactants' complex": ["O 0.656 1.272 0.502", "Si -0.930 1.723 0.784", "P -2.257 -0.101 0.576", "F 1.081 -2.420 -0.991", "O -0.666 0.558 -3.309", "O 1.245 0.029 -1.700", "O 0.272 -2.325 1.230", "O 1.780 -0.361 2.335", "H 1.103 0.724 1.203", "H -1.065 2.236 2.168", "H -1.218 2.781 -0.208", "H -2.504 0.037 -0.815", "H -3.445 0.549 1.004", "H 0.833 -1.655 1.707", "H 2.741 -0.480 2.257", "H -1.503 0.635 -2.820", "H -0.550 1.417 -3.748", "H 1.191 -0.951 -1.464", "H 0.479 0.243 -2.359", "H 1.053 0.547 -0.844", "H -0.623 -1.929 1.200", "H 0.706 -2.391 0.025", "H 1.621 -0.139 3.268"], "saddle 1": ["O -0.761 0.825 -2.250", "Si -0.866 1.451 -0.613", "P 1.349 1.668 -0.157", "F -1.085 2.033 1.430", "O 0.076 -1.510 -2.541", "O 1.131 -1.127 1.669", "O -0.019 -2.661 -0.312", "O -0.653 0.294 2.963", "H -0.392 1.415 -2.927", "H -1.524 0.242 -0.087", "H -1.678 2.663 -0.839", "H 1.332 2.978 0.379", "H 1.776 2.031 -1.460", "H -0.885 1.134 2.233", "H 1.005 -1.485 -2.834", "H -0.264 -0.510 -2.442", "H 0.045 -1.982 -1.599", "H 1.595 -0.412 1.183", "H 1.811 -1.572 2.201", "H 0.382 -2.126 0.417", "H -0.944 -2.803 -0.054", "H 0.027 -0.316 2.525", "H -1.458 -0.231 3.114"], "intermediate 1": ["O 0.290 -1.360 0.989", "Si -1.864 -1.894 0.711", "P -1.765 -0.521 -1.098", "F -3.493 -2.315 0.632", "O 1.608 1.704 -0.176", "O 0.793 1.093 2.228", "O 1.985 -0.698 -1.140", "O -0.514 2.608 -1.247", "H 2.904 -1.008 -1.188", "H -1.275 -3.242 0.602", "H -1.892 -1.243 2.034", "H -2.842 -1.092 -1.822", "H -0.743 -1.225 -1.783", "H 0.887 -1.279 0.213", "H 1.334 1.524 0.783", "H 0.038 1.617 2.544", "H 1.795 0.801 -0.596", "H -1.083 1.806 -1.279", "H 1.445 1.111 2.948", "H 0.421 -0.525 1.492", "H 1.610 -0.850 -2.024", "H -0.412 2.887 -2.172", "H 0.775 2.100 -0.650"], "saddle 2": ["O 1.234 1.015 0.365", "Si 0.342 2.616 -0.495", "P -1.487 1.247 -0.725", "F -0.386 3.961 -1.226", "O -1.074 -2.502 1.258", "O -0.759 -1.556 -1.268", "O -0.014 -0.169 2.359", "O 1.897 -0.957 -1.402", "H 0.797 0.565 1.153", "H 1.404 2.455 -1.504", "H 0.527 3.238 0.827", "H -2.116 1.307 0.533", "H -2.429 1.895 -1.546", "H 1.522 0.296 -0.254", "H -0.589 -3.316 1.470", "H -1.994 -2.684 1.508", "H -0.888 -1.979 -0.377", "H 0.223 -1.454 -1.372", "H -1.152 -0.315 -1.085", "H -0.383 -1.023 2.035", "H 0.548 -0.401 3.114", "H 2.556 -1.609 -1.110", "H 2.219 -0.632 -2.259"], "intermediate 2": ["O 1.377 1.033 0.386", "Si 0.624 2.635 -0.254", "P -1.318 1.445 -0.806", "F -0.183 3.994 -0.896", "O -1.340 -2.105 1.181", "O -0.365 -2.200 -1.431", "O 0.165 -0.114 2.362", "O 1.902 -0.738 -1.408", "H 0.942 0.571 1.182", "H 1.689 2.655 -1.270", "H 0.667 3.155 1.123", "H -1.439 0.151 -0.284", "H -2.484 2.123 -0.419", "H 1.626 0.316 -0.299", "H -1.276 -2.962 1.634", "H -2.286 -1.885 1.202", "H -0.264 -3.131 -1.681", "H -0.732 -2.216 -0.516", "H -1.446 1.294 -2.197", "H -0.374 -0.857 1.995", "H 0.753 -0.520 3.019", "H 1.108 -1.338 -1.431", "H 2.656 -1.308 -1.192"], "held point 1": ["O 0.646 -1.652 -1.365", "Si 0.848 0.156 -1.350", "P 1.046 2.762 -1.222", "F 2.471 0.128 -1.447", "O 0.554 -2.910 0.824", "O -2.402 0.974 -1.014", "O -1.713 1.205 1.651", "O -0.216 -0.871 2.681", "H 0.958 -2.204 -2.105", "H 0.299 0.260 -0.002", "H 0.184 0.368 -2.636", "H 1.636 3.455 -2.299", "H 1.763 3.313 -0.140", "H -0.089 -3.640 0.809", "H 0.057 -1.567 2.047", "H 0.635 -2.209 -0.486", "H 1.401 -3.316 1.076", "H -0.172 3.462 -1.103", "H -2.178 1.016 -0.054", "H -2.685 0.060 -1.159", "H -2.475 1.283 2.245", "H -1.184 0.451 2.008", "H 0.616 -0.524 3.039"], "intermediate 3": ["O 0.771 -1.636 -1.352", "Si 0.734 0.223 -1.331", "P 0.608 2.856 -1.221", "F 2.341 0.371 -1.822", "O 0.005 -2.856 0.793", "O -1.137 0.200 -0.753", "O -1.611 0.990 1.644", "O -0.302 -1.008 2.922", "H 0.431 -2.096 -2.140", "H 1.030 0.271 0.111", "H 0.182 0.337 -2.695", "H 1.090 3.581 -2.332", "H 1.325 3.499 -0.189", "H -0.865 -3.274 0.671", "H -0.144 -1.664 2.208", "H 0.464 -2.147 -0.522", "H 0.603 -3.584 1.033", "H -0.649 3.477 -1.060", "H -1.817 0.512 -1.373", "H -1.359 0.549 0.183", "H -1.113 0.313 2.177", "H -1.171 1.836 1.824", "H 0.583 -0.748 3.222"], "saddle 3": ["O 1.146 0.435 -0.827", "Si 0.918 0.599 0.929", "P 0.188 0.755 3.387", "F 0.136 2.040 0.762", "O -1.654 -2.514 -0.667", "O -1.480 -0.010 0.562", "O 0.876 2.444 -2.425", "O 0.663 -1.798 -1.928", "H 0.943 -0.463 -1.303", "H 0.789 -0.851 1.150", "H 2.275 1.022 1.337", "H 0.876 -0.120 4.253", "H -1.145 0.436 3.711", "H -2.444 -2.678 -1.208", "H 0.520 -1.727 -2.885", "H 1.025 1.218 -1.468", "H -1.594 -3.278 -0.070", "H 0.335 1.972 4.084", "H -1.947 0.617 -0.010", "H -1.588 -0.886 0.129", "H 1.394 2.342 -3.240", "H -0.040 2.572 -2.723", "H -0.191 -2.127 -1.551"], "the products' complex": ["O 1.694 0.065 -0.502", "Si 2.461 -1.189 0.217", "P -1.770 -1.586 0.946", "F 1.530 -1.770 1.414", "O -0.722 1.109 2.696", "O -1.472 1.900 -1.200", "O 0.340 2.060 0.575", "O -0.100 -0.163 -2.447", "H 1.054 -0.090 -1.257", "H 3.681 -0.676 0.860", "H 2.666 -2.302 -0.727", "H -1.106 -1.690 -0.301", "H -1.532 -2.925 1.345", "H -1.089 0.259 2.368", "H -0.067 0.862 3.370", "H -3.073 -1.820 0.435", "H -0.061 1.707 1.458", "H -1.560 2.676 -1.776", "H -1.081 1.191 -1.764", "H -0.426 2.078 -0.125", "H 0.960 1.344 0.239", "H 0.242 -0.025 -3.346", "H -0.569 -1.014 -2.478"], "saddle 4": ["O 0.172 -0.168 -2.207", "Si -0.180 -1.770 -2.213", "P -0.529 -2.357 -0.032", "F 1.941 0.713 -0.585", "O 0.411 2.339 0.378", "O -1.504 1.867 -1.279", "O 1.457 -0.795 1.509", "O -0.018 1.217 2.741", "H 0.922 0.166 -1.619", "H 0.940 -2.622 -2.670", "H -1.411 -1.979 -2.997", "H -1.862 -2.038 0.285", "H -0.492 -3.760 0.055", "H 1.764 -0.246 0.734", "H -0.420 2.215 -0.208", "H 1.125 1.678 -0.034", "H 0.195 1.985 1.294", "H -1.062 1.100 -1.712", "H -2.313 1.508 -0.881", "H 0.518 -1.587 0.895", "H 0.946 -0.161 2.066", "H 0.343 1.680 3.515", "H -0.942 1.017 2.965"], "intermediate 4": ["O 1.896 0.409 -1.837", "Si 1.610 0.795 -0.276", "P -0.348 2.024 -0.214", "F 0.924 1.720 2.258", "O -1.208 -0.658 -0.964", "O 0.476 -1.612 -2.948", "O -0.379 -0.002 3.300", "O -1.135 -1.810 1.511", "H -0.504 -2.546 1.481", "H 1.396 -0.376 0.586", "H 2.661 1.732 0.144", "H -1.328 1.538 0.655", "H -0.109 3.348 0.182", "H -0.952 2.134 -1.473", "H -0.751 -1.095 -1.716", "H 0.250 -1.507 -3.886", "H -2.113 -0.492 -1.271", "H -0.673 -0.681 2.620", "H 0.863 -2.499 -2.874", "H 0.354 0.986 2.715", "H -1.192 0.362 3.686", "H 1.407 -0.336 -2.274", "H -1.144 -1.437 0.594"], "held point 2": ["O 0.831 -0.305 0.413", "Si 1.789 -0.732 -0.823", "P 3.126 -2.456 -0.017", "F 0.002 1.482 -2.450", "O -1.482 -1.385 0.710", "O -1.328 2.433 -0.655", "O -3.281 0.570 -0.024", "O 0.448 2.265 1.401", "H 0.069 2.226 2.293", "H 1.113 -1.360 -1.972", "H 2.761 0.321 -1.153", "H 2.369 -3.560 0.407", "H 3.897 -2.067 1.089", "H -3.898 0.859 0.668", "H -1.664 -1.660 1.622", "H -2.174 -0.714 0.491", "H -0.741 2.448 0.146", "H -0.560 1.874 -1.700", "H -3.845 0.316 -0.773", "H -0.080 -0.747 0.554", "H -2.055 1.805 -0.432", "H 0.673 1.335 1.176", "H 4.031 -2.947 -0.971"]}, "run_times": ["search by a learned potential (OrbMol-v2) plus a model of solvation, 2 runs (15 to 23 atoms): 392 to 1,378 s each on 16 vCPUs (AMD EPYC, Intel Xeon).", "convergence of saddles, with the descents to their ends, by B3LYP-D4 in C-PCM water, in PySCF, 11 runs (23 atoms): 230 to 2,190 s each on 8 vCPUs (AMD EPYC, Intel Xeon).", "relaxation of the lowest candidates by B3LYP-D4 in C-PCM water, in PySCF, 7 runs (23 atoms): 102 to 1,304 s each on 8 vCPUs (AMD EPYC, Intel Xeon).", "vibrations by B3LYP-D4 in C-PCM water, in PySCF, 12 runs (23 atoms): 368 to 758 s each on 16 vCPUs (AMD EPYC, Intel Xeon).", "def2-TZVPD single points in PySCF, in four functionals in SMD water, and in ωB97M-V also in C-PCM and a vacuum, 18 runs (2 to 23 atoms): 11 to 596 s each on 4 vCPUs (AMD EPYC, Intel Xeon).", "search by a learned potential (OrbMol-v2) plus a model of solvation, 4 runs (2 to 8 atoms): 11 to 99 s each on 4 vCPUs (AMD EPYC).", "relaxation of the lowest candidates by B3LYP-D4 in C-PCM water, in PySCF, 5 runs (2 to 15 atoms): 12 to 165 s each on 4 vCPUs (AMD EPYC, Intel Xeon).", "vibrations by B3LYP-D4 in C-PCM water, in PySCF, 5 runs (2 to 15 atoms): 7 to 311 s each on 4 vCPUs (AMD EPYC, Intel Xeon)."]}